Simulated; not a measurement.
{"formula": "C10H18Cu2N4O10", "space_group": "P-1", "property": "orbital make-up of the electronic states", "method": {"name": "r²SCAN+rVV10, with Löwdin's projections of the states", "program": "our DFT code", "known_error": "In our tests on 61 crystals, our DFT code and VASP agreed within 0.05 eV on a centre and 1 point on a share nine times in ten, but another choice of orbitals often changes a share by 10 to 60% of itself, and typically moves a centre by 0.1 eV, or by 0.3 for an early metal's d and 0.7 for a metal's p."}, "notes": ["Our DFT code projects the states on free atoms' orbitals, made orthogonal by Löwdin's method, and our own script averages over energy, so counts and shares are approximate.", "A shell's centre is the mean energy of the middle 80% of its filled states, over all its element's atoms, and its marks are the means around their 10% and 90% points. Its count includes its share of the bonds, so a formally empty shell has one too.", "What a shell has below the lowest energy that is counted, as in the 2s bands of N, O and F, is left out, so its count can be short.", "Energies are from the valence-band top, and states are counted down to −12 eV. A shell may have gaps between its marks, so its centre is a mean and needn't be a level. Weight in a distant band can pull a mark far out, and the centre too.", "The shares of the highest filled and the lowest empty state are means over any states that are degenerate with them. Those within 0.3 eV can differ, since a flatter band nearby can outweigh that state.", "The rest of the states lies in shells that aren't named, such as most elements' outer s, or in no orbital, as between the atoms. Most metals' empty p shells aren't projected on, so their neighbours' counts and shares take in part of that weight.", "The remaining notes are on the crystal's structure and ground state.", "r²SCAN binds monovalent Cu in oxides too weakly against divalent Cu and the metal, by about 0.1 eV for each Cu atom in our test against measurement. So it makes Cu₂O unstable against CuO and Cu, though the real one is stable.", "Without a U, the gap in r²SCAN+rVV10 of a compound with moments on an open d shell can be several times too narrow.", "r²SCAN+rVV10 can choose the wrong magnetic order, or give one to a crystal that really has none."], "caution": "The crystal's structure or ground state is in some doubt; see the notes after the results.", "values": {"filled_shells": {"N 2p": {"electrons_per_atom": 4.3, "centre_eV": -6.08, "lower_mark_eV": -7.8, "upper_mark_eV": -2.6}, "H 1s": {"electrons_per_atom": 0.5, "centre_eV": -7.19, "lower_mark_eV": -8.7, "upper_mark_eV": -4.7}, "Cu 3d": {"electrons_per_atom": 9.3, "centre_eV": -2.11, "lower_mark_eV": -4.5, "upper_mark_eV": -0.9}, "C 2p": {"electrons_per_atom": 2.3, "centre_eV": -5.73, "lower_mark_eV": -10.0, "upper_mark_eV": -1.8}, "O 2p": {"electrons_per_atom": 4.8, "centre_eV": -4.03, "lower_mark_eV": -8.1, "upper_mark_eV": -1.4}}, "shares_within_0.3_eV_of_the_valence_band_top_percent": {"Cu 3d": 34, "N 2p": 28, "O 2p": 26, "C 2p": 5, "H 1s": 1, "the rest": 7}, "shares_within_0.3_eV_of_the_conduction_band_bottom_percent": {"Cu 3d": 58, "N 2p": 18, "O 2p": 12, "C 2p": 4, "H 1s": 1, "the rest": 7}, "shares_of_the_highest_filled_state_percent": {"Cu 3d": 32, "N 2p": 28, "O 2p": 28, "C 2p": 6, "the rest": 7}, "shares_of_the_lowest_empty_state_percent": {"Cu 3d": 60, "N 2p": 17, "O 2p": 11, "C 2p": 4, "H 1s": 1, "the rest": 8}, "other_spins_edge_below_the_valence_band_top_eV": 0.45, "other_spins_edge_above_the_conduction_band_bottom_eV": 0.8, "top_and_bottom_have_opposite_spins": true}, "structure": {"cell": {"a": 7.155, "b": 7.398, "c": 7.615, "alpha": 89.85, "beta": 77.56, "gamma": 81.79}, "sites": [["N", "2i", 0.0285, 0.2723, 0.1826], ["N", "2i", 0.382, 0.6568, 0.8007], ["H", "2i", -0.0376, 0.2915, 0.3154], ["H", "2i", 0.082, 0.3891, 0.1419], ["H", "2i", 0.1406, 0.1674, 0.1645], ["H", "2i", 0.1512, 0.6153, 0.3798], ["H", "2i", 0.1807, 0.0276, 0.4223], ["H", "2i", 0.1982, 0.4809, 0.5256], ["H", "2i", 0.3861, 0.6733, 0.6671], ["H", "2i", 0.385, 0.5199, 0.8235], ["H", "2i", 0.5043, 0.6901, 0.8322], ["Cu", "2i", 0.1545, 0.7974, 0.9605], ["C", "2i", 0.1571, 0.1885, 0.7374], ["C", "2i", 0.3214, 0.0183, 0.4559], ["C", "2i", 0.339, 0.0963, 0.6163], ["C", "2i", 0.4545, 0.8364, 0.1676], ["C", "2i", 0.4804, 0.9223, 0.3379], ["O", "2i", 0.0811, 0.3429, 0.7016], ["O", "2i", 0.0829, 0.0923, 0.8643], ["O", "2i", 0.241, 0.586, 0.4586], ["O", "2i", 0.2918, 0.8916, 0.1273], ["O", "2i", 0.4135, 0.278, 0.9185]], "relaxed_in": "r²SCAN+rVV10", "starting_structure": "a measured one from the Crystallography Open Database"}, "ground_state": {"method": "r²SCAN+rVV10", "program": "our DFT code", "energy_above_hull_meV_per_atom": 117, "magnetic_order": "ferromagnetic", "kind_of_order_is_decided_in_this_method": false}, "notes_on_the_results": {"notes": ["The remaining notes are on the crystal's structure and ground state.", "The magnetic order is undecided, since the lowest states are too close to rank with confidence.", "The gap depends on the order: in r²SCAN+rVV10 and on the same k-points, another state, with opposed spins and no net moment, has a gap that is 0.09 eV wider."]}, "run_times": {"this_property": ["Our DFT code, r²SCAN+rVV10 single point with density of states (44 atoms, 4×4×4 k-mesh, 8×8×8 k-mesh for the density of states, spin-polarised): 3.1 min on 16 vCPUs (AMD EPYC)."]}}